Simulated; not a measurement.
{"material": "Fm-3m SrF₂(111) on P-6m2 WN(10-10)", "what": "A dielectric film's permittivity, and the inverse capacitance of its ideal interface, calculated in r²SCAN+rVV10", "check_against_measurements": "The interface capacitance from this method failed its check against measurements, so it is only an ideal, abrupt interface's and shouldn't be taken for a real device's. On six measured capacitors it did worse than guessing, being about 60 m²/F too low for two of amorphous Al₂O₃, for which sapphire stood in, and from 7 too low to 9 too high for the others. The permittivities were far better than guessing, but also missed the bars that were set beforehand: the static one through a few crystals with soft modes, and the electronic one narrowly.", "cell": {"method": "Both lattices are from r²SCAN+rVV10 in VASP, and the electrode is strained to fit the film. This is the pair's smallest fit, whose faces needn't be those that would grow. The learned potential PET-MAD, with D3's dispersion, relaxed 32 placings and chose the endings and how the two lie. r²SCAN+rVV10 in our DFT code then relaxed the stack to 0.01 eV/Å, within any symmetry that it nearly had, and with the electrode's last 3 Å held where that potential left it. The DFT runs have no spin. It wasn't searched for unstable modes, and nothing tests whether the two would react.", "film": {"bulk_lattice_lengths_A": [5.774, 5.774, 5.774], "atoms": 63, "thickness_between_outer_atoms_A": 21.9, "plane_at_the_interface_before_relaxing": "3 F"}, "electrode": {"bulk_lattice_lengths_A": [2.845, 2.845, 2.888], "atoms": 40, "thickness_between_outer_atoms_A": 7.9, "plane_at_the_interface_before_relaxing": "5 N", "strain_in_the_plane": "+4.8% and +0.6%"}, "shortest_distance_across": "2.10 Å, from the electrode's W to the film's F"}, "definitions": "The permittivity is along the film's normal. For a film of thickness t, 1/C per area is t/(ε ε₀) plus this one interface's inverse capacitance, and a capacitor's other interface adds its own. t counts from where the film would begin if all its atoms had the density of its middle, and each Å by which that plane is moved into the film adds 11.29/ε m²/F. A negative value only means that the film acts thinner than t. The added oxide thickness is the same quantity in Å of SiO₂. The electrode's imperfect screening is included. A small part of that, the Fermi level's rise within its bands, was worked out from its levels outside the program. Here t counts from 1.02 Å above the electrode's highest atom. Our DFT code's own output counts t from the input's dielectric_boundary, midway between the two sides, and lacks that small part, so it prints another value.", "with_relaxed_ions": {"method": "r²SCAN+rVV10, on 7×3 k-points with 0.15 eV of Gaussian smearing. A charged sheet over the film draws in 3×10¹² electrons per cm², and the values come from a straight line through the potential's change in the film. The ions relax in its field, at 0 K, with the film free along its normal and in shear but clamped in its plane. Constant forces cancel those that the first relaxation left.", "program": "Our DFT code (PAW, 500 eV)", "known_error": "The permittivity was a median of 4% from measurements at room temperature, on 39 crystals, but four of the five measured above 30 came out 18 to 110% too high. The inverse capacitance failed its check, and in trials on about 40 stacks a thicker film, a tighter relaxation or an electrode's finer k-mesh moved it by up to 0.8 m²/F, but for one that then fell into another structure.", "errors_from_the_lines_bend_and_any_leak_alone": {"permittivity": 0.05, "inverse_capacitance_m2_per_F": 0.2}, "static_permittivity": 6.41, "inverse_interface_capacitance_m2_per_F": -1.2, "added_oxide_thickness_A": -0.4}, "with_frozen_ions": {"method": "r²SCAN+rVV10, on 7×3 k-points with 0.15 eV of Gaussian smearing. A charged sheet over the film draws in 3×10¹² electrons per cm², and the values come from a straight line through the potential's change in the film. The ions are frozen.", "program": "Our DFT code (PAW, 500 eV)", "known_error": "The permittivity was 5% too high on average, against 36 measured crystals. This inverse capacitance wasn't compared with measurements. A k-mesh twice as fine moved it by up to 0.3 m²/F on ten electrodes. VASP repeated it within 0.5 on five of the six stacks that had a value in both codes.", "errors_from_the_lines_bend_and_any_leak_alone": {"permittivity": 0.0006, "inverse_capacitance_m2_per_F": 0.02}, "electronic_permittivity": 2.18, "inverse_interface_capacitance_m2_per_F": 2.5, "added_oxide_thickness_A": 0.9}, "bulk_crystal": {"method": "The dielectric response of the film's bulk crystal in r²SCAN+rVV10, along the film's normal, at 0 K and in a fixed cell", "program": "our DFT code", "known_error": "Against measurements, the electronic value was 5% too high on average (41 crystals). The static one was a median of 5% off (43), but up to 60% too high where a mode is soft, and over three times too high in rutile.", "pressure_at_this_lattice_GPa": -0.4, "static_permittivity": 6.49, "electronic_permittivity": 2.18}, "structure": {"about": "As relaxed above. The first 63 atoms are the film's.", "cell_in_the_plane_A": [[4.083, 0.0], [-2.041, 10.607]], "symbols": "F Sr F F Sr F F Sr F F Sr F F Sr F F Sr F F Sr F F Sr F F Sr F F Sr F F Sr F F Sr F F Sr F F Sr F F Sr F F Sr F F Sr F F Sr F F Sr F F Sr F F Sr F W N W N W N W N W N W N W N W N W N W N W N W N W N W N W N W N W N W N W N W N", "positions_A": "0.01 2.24 37.28; -2.03 10.49 36.48; 2.05 1.06 35.64; 0.01 -0.12 34.00; 2.05 1.06 33.16; 0.01 2.24 32.33; 2.05 1.06 30.67; 0.01 2.24 29.84; 0.01 -0.12 29.01; 0.01 2.24 27.35; 0.01 -0.12 26.51; 2.05 1.06 25.68; 0.01 -0.12 24.01; 2.05 1.06 23.17; 0.01 2.24 22.35; 2.05 1.04 20.67; 0.01 2.26 19.83; 2.05 10.48 18.96; 0.01 2.57 17.39; 0.01 -0.05 16.54; 2.06 1.10 16.63; 2.05 5.77 37.28; 2.05 3.42 36.48; 0.01 4.60 35.64; 2.05 3.42 34.00; 0.01 4.60 33.16; 2.05 5.77 32.33; 0.01 4.60 30.67; 2.05 5.77 29.84; 2.05 3.42 29.01; 2.05 5.78 27.34; 2.05 3.41 26.52; 0.01 4.59 25.70; 2.05 3.41 24.03; 0.01 4.59 23.22; 2.05 5.78 22.41; 0.01 4.60 20.74; 2.05 5.76 19.95; 2.05 3.44 19.09; 2.05 5.72 17.48; 2.05 3.46 16.53; 0.00 4.74 15.46; 0.01 9.31 37.28; 0.01 6.95 36.48; 2.05 8.13 35.64; 0.01 6.95 34.00; 2.05 8.13 33.16; 0.01 9.31 32.33; 2.05 8.13 30.67; 0.01 9.31 29.84; 0.01 6.95 29.01; 0.01 9.31 27.34; 0.01 6.96 26.52; 2.05 8.14 25.69; 0.01 6.96 24.02; 2.05 8.14 23.19; 0.01 9.31 22.34; 2.05 8.15 20.68; 0.01 9.32 19.83; 0.01 6.93 19.09; 0.01 9.13 17.25; 0.01 6.84 16.63; 2.05 7.29 15.37; 3.05 3.88 6.00; 1.02 3.87 6.66; 2.04 2.82 8.27; 0.00 2.84 9.14; 2.99 3.87 10.84; 0.90 4.02 11.59; 2.02 2.78 13.07; -0.01 2.70 13.83; -1.03 8.12 6.00; 1.02 8.12 6.66; 2.04 7.06 8.27; 0.02 7.04 9.16; -0.96 8.13 10.87; 1.14 7.97 11.62; 2.06 6.99 13.29; 0.01 7.04 13.84; 1.01 6.00 6.00; -1.03 6.00 6.66; 0.00 4.94 8.27; 2.01 4.97 9.15; 1.02 6.00 10.79; -1.02 5.99 11.57; -0.02 4.95 13.28; 2.03 4.90 13.84; 1.01 1.76 6.00; 3.06 1.75 6.66; 0.00 0.70 8.27; 2.04 0.69 9.12; 1.07 1.81 10.74; 3.11 1.66 11.45; -0.01 0.71 13.09; 2.03 0.70 13.80; 1.01 10.24 6.00; -1.03 10.24 6.66; 0.00 9.18 8.27; 2.03 9.16 9.15; 0.96 10.19 10.75; -1.08 10.33 11.46; 0.02 9.24 13.11; 2.04 9.39 13.87"}, "run_times": ["structure search with the learned potential PET-MAD and D3 (103 atoms): 208 s on 16 vCPUs (AMD EPYC).", "r²SCAN+rVV10 relaxation of the stack in our DFT code (103 atoms): 387 s on 16 vCPUs (AMD EPYC).", "r²SCAN+rVV10 gating of the stack with frozen ions in our DFT code (103 atoms): 676 s on 16 vCPUs (AMD EPYC).", "r²SCAN+rVV10 gating of the stack with relaxed ions in our DFT code (103 atoms): 2,578 s on 32 vCPUs (AMD EPYC).", "r²SCAN+rVV10 dielectric response of the bulk crystal in our DFT code (3 atoms): 11 s on 16 vCPUs (AMD EPYC)."]}